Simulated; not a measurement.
{"formula": "Na2CuV2O4F6·2H2O", "space_group": "P2_1/c", "property": "orbital make-up of the electronic states", "method": {"name": "r²SCAN+U (U = 3 eV on Cu and 1 eV on V), with Löwdin's projections of the states", "program": "our DFT code", "known_error": "In our tests on eleven compounds of Cr to Ni, VASP's U, which acts on other orbitals than our DFT code's, gave the d states 1 to 9 points more of the valence edge, in one made the lowest empty state another band's, and moved the d states' centre up by up to 0.4 eV and the anion's p down by up to 0.6 in the five where those were compared, while another choice of orbitals often changes a share by 10 to 60% of itself."}, "notes": ["Our DFT code projects the states on free atoms' orbitals, made orthogonal by Löwdin's method, and our own script averages over energy, so counts and shares are approximate.", "A shell's centre is the mean energy of the middle 80% of its filled states, over all its element's atoms, and its marks are the means around their 10% and 90% points. Its count includes its share of the bonds, so a formally empty shell has one too.", "What a shell has below the lowest energy that is counted, as in the 2s bands of N, O and F, is left out, so its count can be short.", "Energies are from the valence-band top, and states are counted down to −12 eV. A shell may have gaps between its marks, so its centre is a mean and needn't be a level. Weight in a distant band can pull a mark far out, and the centre too.", "The U lowers the filled states of the shell that it acts on and raises the empty ones, so these figures depend on its size.", "The shares of the highest filled and the lowest empty state are means over any states that are degenerate with them. Those within 0.3 eV can differ, since a flatter band nearby can outweigh that state.", "The rest of the states lies in shells that aren't named, such as most elements' outer s, or in no orbital, as between the atoms. Most metals' empty p shells aren't projected on, so their neighbours' counts and shares take in part of that weight.", "The remaining notes are on the crystal's structure and ground state.", "In our tests on ten oxides and oxychlorides of divalent Cu, the gap in r²SCAN with a U missed measured ones by 0.4 eV on average, and was from 1.0 too narrow to 0.4 too wide.", "r²SCAN+U can choose the wrong magnetic order, or give one to a crystal that really has none."], "caution": "The crystal's structure or ground state is in some doubt; see the notes after the results.", "structure": {"cell": {"a": 8.124, "b": 5.26, "c": 10.22, "beta": 88.71}, "sites": [["Na", "4e", 0.4495, 0.0433, 0.8362], ["Cu", "2a", 0, 0, 0], ["V", "4e", 0.2887, 0.5489, 0.9948], ["O", "4e", 0.0416, 0.582, 0.692], ["O", "4e", 0.1388, 0.1351, 0.5343], ["O", "4e", 0.2034, 0.6725, 0.4513], ["H", "4e", -0.0124, 0.5688, 0.2568], ["H", "4e", 0.1595, 0.6052, 0.7047], ["F", "4e", 0.3301, 0.072, 0.3254], ["F", "4e", 0.3352, 0.6602, 0.1652], ["F", "4e", 0.4677, 0.2179, 0.5382]], "relaxed_in": "r²SCAN+U (U = 3 eV on Cu and 1 eV on V)", "starting_structure": "a calculated one from the Materials Project"}, "values": {"filled_shells": {"Cu 3d": {"electrons_per_atom": 9.1, "centre_eV": -2.86, "lower_mark_eV": -4.9, "upper_mark_eV": -0.7}, "V 3d": {"electrons_per_atom": 2.8, "centre_eV": -3.37, "lower_mark_eV": -4.8, "upper_mark_eV": -1.1}, "O 2p": {"electrons_per_atom": 4.8, "centre_eV": -2.75, "lower_mark_eV": -6.4, "upper_mark_eV": -0.7}, "H 1s": {"electrons_per_atom": 0.3, "centre_eV": -7.2, "lower_mark_eV": -7.9, "upper_mark_eV": -4.4}, "F 2p": {"electrons_per_atom": 5.6, "centre_eV": -3.26, "lower_mark_eV": -4.7, "upper_mark_eV": -1.8}}, "shares_within_0.3_eV_of_the_valence_band_top_percent": {"O 2p": 58, "Cu 3d": 30, "V 3d": 4, "F 2p": 4, "the rest": 4}, "shares_within_0.3_eV_of_the_conduction_band_bottom_percent": {"Cu 3d": 59, "O 2p": 18, "V 3d": 16, "F 2p": 1, "the rest": 4}, "shares_of_the_highest_filled_state_percent": {"O 2p": 43, "Cu 3d": 42, "F 2p": 6, "V 3d": 6, "the rest": 4}, "shares_of_the_lowest_empty_state_percent": {"Cu 3d": 59, "O 2p": 18, "V 3d": 17, "F 2p": 1, "the rest": 5}, "other_spins_edge_below_the_valence_band_top_eV": 0.03, "other_spins_edge_above_the_conduction_band_bottom_eV": 0.61, "top_and_bottom_have_opposite_spins": false}, "ground_state": {"method": "r²SCAN+U", "program": "our DFT code", "energy_above_hull_meV_per_atom": 0, "magnetic_order": "ferromagnetic", "kind_of_order_is_decided_in_this_method": false}, "notes_on_the_results": {"notes": ["The remaining notes are on the crystal's structure and ground state.", "The magnetic order is undecided, since the lowest states are too close to rank with confidence.", "The electrons with a U may settle in several states, and this is the lowest that a search found in this cell."]}, "run_times": {"this_property": ["Our DFT code, r²SCAN+U single point with density of states (42 atoms, 45 k-points, 462-point k-mesh for the density of states, spin-polarised): 4.4 min on 16 vCPUs (AMD EPYC)."]}}